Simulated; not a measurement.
{"formula": "SrFe3(PO4)3", "space_group": "Imma", "property": "magnetic ordering temperature, exchange couplings and magnons", "method": {"name": "r²SCAN+U (U = 2.5 eV on Fe) fit to collinear orders' energies, with a classical Monte Carlo", "program": "The DFT code and UppASD 6.0.2", "known_error": "On oxides and fluorides with a U it was mostly too low, and came within a quarter of the measured ordering temperature for 7 of 9 in our first test but only 1 of 11 in a second, where it gave 0.1 to 2 times the measured one, and it was far too high for a ferromagnetic iodide."}, "notes": ["The couplings are from the energies of collinear orders, with the relaxed crystal held. 23 runs were made, in cells of up to 76 atoms. The k-meshes have 24 to 45 points.", "The magnons are from linear spin-wave theory without anisotropy.", "The Curie–Weiss temperature is much rougher than an ordering temperature, and can have the wrong sign where couplings compete.", "A coupling's neighbours are the number of such pairs that an atom of its first site has, on average.", "With a U the couplings and magnons may still be too strong. Classical spins order too low, which can hide that in the temperature.", "An element's sites are numbered as they come in the structure.", "The remaining notes are on the crystal's structure and ground state.", "In our tests on oxides, the gap in r²SCAN with a U missed measured ones by 0.5 eV on average, and was about as often too wide as too narrow.", "r²SCAN+U can choose the wrong magnetic order, or give one to a crystal that really has none."], "values": {"neel_temperature_K": 28, "mean_field_temperature_K": 75, "curie_weiss_temperature_K": -119, "model_keeps_the_order": true, "magnon_bandwidth_meV": 9.6, "fastest_magnon_speed_km_per_s": 0.76, "slowest_magnon_speed_km_per_s": 0.49, "mean_spins_with_what_they_induce_μB": {"Fe1": 5.0, "Fe2": 4.0}, "chief_couplings": [{"pair": "Fe2–Fe2", "distance_Å": 3.18, "neighbours": 1, "spins": "opposed", "J_meV": 1.7}, {"pair": "Fe2–Fe2", "distance_Å": 4.83, "neighbours": 2, "spins": "parallel", "J_meV": -0.5}, {"pair": "Fe2–Fe2", "distance_Å": 5.24, "neighbours": 2, "spins": "parallel", "J_meV": -0.42}, {"pair": "Fe2–Fe2", "distance_Å": 6.13, "neighbours": 2, "spins": "opposed", "J_meV": 0.04}, {"pair": "Fe2–Fe2", "distance_Å": 6.54, "neighbours": 2, "spins": "parallel", "J_meV": -0.55}, {"pair": "Fe2–Fe2", "distance_Å": 7.13, "neighbours": 2, "spins": "parallel", "J_meV": -0.07}, {"pair": "Fe1–Fe2", "distance_Å": 3.57, "neighbours": 4, "spins": "opposed", "J_meV": -7.48}, {"pair": "Fe1–Fe2", "distance_Å": 5.84, "neighbours": 4, "spins": "opposed", "J_meV": -0.58}, {"pair": "Fe1–Fe2", "distance_Å": 5.84, "neighbours": 4, "spins": "parallel", "J_meV": -0.08}, {"pair": "Fe1–Fe1", "distance_Å": 6.18, "neighbours": 4, "spins": "parallel", "J_meV": -2.23}, {"pair": "Fe1–Fe1", "distance_Å": 6.73, "neighbours": 2, "spins": "opposed", "J_meV": -3.58}]}, "structure": {"cell": {"a": 10.484, "b": 13.47, "c": 6.542}, "sites": [["Sr", "4e", 0, 0.25, 0.4002], ["Fe", "4a", 0, 0, 0], ["Fe", "8g", 0.25, 0.6321, 0.25], ["P", "4e", 0, 0.25, 0.9052], ["P", "8g", 0.25, 0.0733, 0.25], ["O", "8h", 0, 0.1574, 0.0417], ["O", "8i", 0.1164, 0.25, 0.76], ["O", "16j", 0.1386, 0.0012, 0.796], ["O", "16j", 0.2103, 0.1363, 0.4329]], "relaxed_in": "r²SCAN+U (U = 2.5 eV on Fe)", "starting_structure": "a measured one from the Crystallography Open Database"}, "ground_state": {"method": "r²SCAN+U", "program": "dft", "energy_above_hull_meV_per_atom": 0, "magnetic_order": "antiferromagnetic"}, "notes_on_the_results": {"notes": ["They are fitted to E = −Σ J e·e over pairs of unit vectors, so a positive J favours parallel spins. There are 16 couplings, out to 7.5 Å, which take in those of longer bonds. Of the couplings, 5 are too small to tell from none, and taken as none. The fit misses the energies by 0.02 meV per spin, where those energies span 23 meV per spin.", "All of one atom's couplings add up to: Fe1 +30.2, Fe2 +11.1 meV. In such a sum each counts as positive where it favours this order. In the model, parallel spins lie 23 meV per spin above this order, with the structure held.", "In the model this order is stable against every small turn, so no spiral, canting or other order lies lower.", "With the same couplings, quantum spins that all had one S would have mean-field and Curie–Weiss temperatures (S + 1)/S times as large as these classical ones. But the model's moments differ in size, and if the real spins do too, no such factor holds."]}, "run_times": {"this_property": ["r²SCAN+U single point, 23 runs (spin-polarised): from 18 s (38 atoms, 45 k-points) to 1.7 min (76 atoms, 30 k-points) on 16 vCPUs (AMD EPYC), summing to 21 min.", "UppASD, classical Heisenberg Monte Carlo temperature scan with the model's ground state and spin waves (12 spins and 104 couplings per cell, supercells of some thousands of spins): 27 s on 16 vCPUs (AMD EPYC).", "Together these used 5.6 vCPU-hours."]}}